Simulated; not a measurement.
{"material": "amorphous Si₀.₆Sc₀.₄O₁.₈ on Si₃Ge", "family": "amorphous insulators on silicon, germanium and other cubic channels", "design": {"channel": "Si3Ge", "host": "Si", "guest": "Sc", "share": 0.4, "nitrogen": 0}, "what": "band alignment of amorphous Si₀.₆Sc₀.₄O₁.₈ and Si₃Ge(001), as the mean of 10 stacks", "method": "A stack is periodic, with two abrupt interfaces on Si₃Ge(001), and has no native oxide, interlayer, hydrogen or fixed charge. The insulator has just enough extra anions to take the electrons of the faces' cut bonds. The channel is an unstrained, ordered cell of eight atoms, and not a random alloy. The insulator was melted and quenched between the faces by the learned potential PET-MAD, with every mass set to 25 u, under restraints that keep the channel whole, its back bonds free of anions, the anions apart and the film unpolarised. Then r²SCAN relaxed it for up to about eight steps at one k-point, with the channel's inner planes held, and lined up the two sides by the potentials at their atoms. The insulator's edges are medians over 6 cells of the glass alone, which PET-MAD quenched and r²SCAN relaxed. They are from PBE0 with 1/ε∞ of exact exchange, in one snapshot of PET-MAD's zero-point and 300 K vibrations. The channel's edges are HSE06's at r²SCAN's lattice, with the valence edge raised as spin–orbit coupling raises r²SCAN's. The code is our DFT code, but for the channel's lattice and spin–orbit shift and the glass's ε∞, which are VASP's. The optical permittivity is from r²SCAN in VASP.", "check_against_measurements": {"summary": "This method failed its check, against internal photoemission from one group on 12 channels and photoemission from seven groups on silicon. Between channels, a change in the insulator's conduction edge over the channel's valence edge was 0.68 eV off (root mean square), where 0.5 was allowed and predicting no change gives 0.70. A change of insulator was 0.69 eV off for electrons, against 0.64, and 0.87 for holes, against 0.92. Without silica, both were about twice as far off as predicting no change. Against internal photoemission, the conduction edges of insulators other than silica lay 0.5 eV too low on silicon, on average, and 0.5 eV too high on germanium. Barriers for holes were 0.7 eV too high on average, and Al₂O₃'s and HfO₂'s on silicon 0.9 to 2.3 eV too high. Nine of the alloy channels weren't compared, SiGe among them. The channel's gap, which the barrier for electrons subtracts, is unchecked, as are the density, the permittivity and the bonds.", "properties": {}}, "caveats": ["The potential feels no long-range field, and it sets where the ions near the interface end up, and so the interface's dipole. Melting eight pairs again in r²SCAN moved their mean barriers by up to 0.7 eV, and the standard errors leave that out.", "A stack has a gap if r²SCAN gives it over 0.3 eV at its one k-point. The others are averaged in, and the mean is unsound if they are the majority.", "By our own rule, a cell is partly crystallised if its cations' strongest Bragg peak is over half a perfect crystal's. Glassy ones have 0.15 to 0.4 of it, and some lie between.", "The hybrid's gaps of these glasses can miss those of real films by about 2 eV either way. Silica's is 9.9 eV against a measured 8.9 (Afanas'ev and Stesmans, 2000)."], "against_photoemission": "This very pair wasn't compared. In the check's Si₀.₆Hf₀.₄O₂ on Si, the insulator's conduction edge over the channel's valence edge is 0.28 eV above one group's measured value, and the barrier for holes is 1.22 eV above one group's measured value. In the check's SiO₂ on Si, the insulator's conduction edge over the channel's valence edge is 0.11 eV below the median of 3 series of measurements (whose values span 0.2 eV), and the barrier for holes is 1.13 eV above the median of 5 series of measurements (whose values span 0.5 eV). This design may miss by another amount.", "percent_of_stacks_with_a_gap": 60.0, "channel_gap_ev": 0.915, "values": {"electron_barrier_ev": 2.685, "hole_barrier_ev": 4.253, "insulator_gap_ev": 7.853, "density_g_cm3": 2.682, "optical_permittivity": 2.716}, "standard_errors_of_sampling": {"electron_barrier_ev": 0.223, "hole_barrier_ev": 0.222, "insulator_gap_ev": 0.087, "density_g_cm3": 0.024, "optical_permittivity": 0.021}, "standard_deviation_between_stacks_ev": 0.671, "with_the_glass_edges_from": {"r2scan": {"electron_barrier_ev": 1.618, "hole_barrier_ev": 2.432}, "hse06": {"electron_barrier_ev": 2.133, "hole_barrier_ev": 3.195}, "dielectric_dependent_pbe0_at_rest": {"electron_barrier_ev": 2.847, "hole_barrier_ev": 4.368}}, "partly_crystallised_but_counted_with_the_rest": {"stacks": "0 of 10", "cells_of_the_glass": "0 of 6"}, "definitions": "The barrier for holes is the channel's valence edge less the insulator's, and that for electrons is the insulator's conduction edge less the channel's. By our own rule, the glass's valence edge passes over one filled level for every 20 anions, which in oxides usually puts it 0.2 to 0.7 eV under the highest, and with nitrogen can put it further. Its conduction edge passes over up to as many empty levels that are spread over fewer than ten atoms.", "run_times": ["r²SCAN and HSE06 on the channel's crystal in our DFT code (8 atoms): 120 s on 16 vCPUs (Intel Xeon).", "melt, quench and vibrations of the glass with PET-MAD, 6 runs (112 atoms): 978 to 3,005 s each on 4 vCPUs (AMD EPYC, Intel Xeon).", "r²SCAN relaxation of the glass in our DFT code, 6 runs (112 atoms): 117 to 459 s each on 16 vCPUs (AMD EPYC).", "levels of the glass in our DFT code, once with HSE06 and twice with dielectric-dependent PBE0, 6 runs (112 atoms): 226 to 379 s each on 16 vCPUs (AMD EPYC, Intel Xeon).", "melt and quench of the insulator on the channel with PET-MAD, 10 runs (230 atoms): 739 to 1,577 s each on 16 vCPUs (AMD EPYC, Intel Xeon).", "r²SCAN relaxation of the stack in our DFT code, 10 runs (230 atoms): 139 to 426 s each on 16 vCPUs (AMD EPYC, Intel Xeon)."]}